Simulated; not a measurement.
{"formula": "La2MoO6", "space_group": "P2_1/c", "property": "large polarons", "method": {"name": "r²SCAN, by Fröhlich's model and Feynman's solution of it, from the band masses, the Born charges and the vibrations at Γ", "program": "dft", "known_error": "In our tests on six simple semiconductors and halides, the electrons' coupling lay within 20% of the value that follows from measurements in five (listed by Devreese, arXiv:cond-mat/0004497) and was half of it in CuCl (whose measured phonon we took from memory), and holes, edges of d or f bands and compounds of Pb, Bi or Po weren't tested."}, "notes": ["Masses are in electron masses, at the polar phonons' energy from each band edge, and α is the Fröhlich coupling. The model leaves out short-range forces, which can trap a carrier whatever its α.", "Here k is in the reciprocal vectors of the cell that is given.", "The remaining notes are on the crystal's structure and ground state.", "The gap in r²SCAN is typically 20 to 30% too narrow, by our tests."], "caution": "Some of these results are doubtful; see the notes after them.", "values": {"electron_frohlich_coupling": 4.09, "electron_polaron_binding_meV": 277, "electron_polaron_mass_m_e": 6.9, "hole_frohlich_coupling": 6.09, "hole_polaron_binding_meV": null, "hole_polaron_mass_m_e": null, "mean_longitudinal_polar_phonon_meV": 64}, "structure": {"cell": {"a": 5.565, "b": 6.258, "c": 9.153, "beta": 122.11}, "sites": [["La", "4e", 0.2842, 0.0862, 0.7507], ["Mo", "2a", 0, 0, 0], ["O", "4e", 0.094, 0.059, 0.2286], ["O", "4e", 0.2082, 0.7357, 0.0747], ["O", "4e", 0.3372, 0.1481, 0.0482]], "relaxed_in": "r²SCAN", "starting_structure": "a calculated one from the Materials Project"}, "ground_state": {"method": "r²SCAN", "program": "dft", "energy_above_hull_meV_per_atom": 92, "magnetic_order": "none"}, "notes_on_the_results": {"notes": ["ε∞ is 4.59 and ε₀ is 26.8, and 1/ε∞ − 1/ε₀, as a mean over directions, is 0.180. The longitudinal polar modes that screen most lie between 26 and 87 meV. One mean stands for them only roughly.", "Electrons, at Γ: the conductivity mass is 2.5, and α uses ⟨√m⟩² = 2.3. Summed over the polar modes, α is 4.09, and with a mean phonon of 64 meV the length √(ħ/2mω) is 5.1 Å. The polaron is bound by 277 meV, and its mass is 6.9. So heavy a carrier, with so short a length, may really be a small polaron, which this model doesn't describe.", "Holes, at a point near k = (0, 0.4, 0): the conductivity mass is 4.9, and α uses ⟨√m⟩² = 5.0. Summed over the polar modes, α is 6.09, and with a mean phonon of 64 meV the length √(ħ/2mω) is 3.4 Å. The polaron is bound by 438 meV, and its mass is 38. The polaron's binding and mass count as no value, since so strongly coupled a carrier may well trap itself and hop, which a large polaron's model doesn't describe.", "Each band within 0.12 eV of an edge is calculated out to 0.4 Å⁻¹ from it, and interpolated smoothly between the calculated directions. The conductivity mass is from the carriers' mean squared speed in those bands, by Boltzmann's weights. Their kT is set to two fifths of the phonons' energy, so that a parabolic band's current would be carried at that energy.", "For the coupling and the range of masses, a band is taken as a parabola in each direction, which understates α and the polaron's mass where it flattens further out. Where it doesn't reach the phonons' energy, the parabola is fitted where it comes nearest to that, and is rough. In the coupling, a split-off band counts by its Boltzmann factor at 300 K, or is left out if it's over 0.04 eV away and flat in some direction. A polaron's mass is the conductivity mass times the factor that Feynman's whole solution gives for the ellipsoid that best fits its band.", "The remaining notes are on the crystal's structure and ground state.", "The crystal lies 92 meV per atom above another structure of this formula, one from the Materials Project in space group I4_1/acd."]}, "run_times": {"this_property": ["r²SCAN DFPT Γ-point phonons, permittivity and Born charges with their ground state (18 atoms, 60 k-points, further k-points of its own for the field's response): 69 s on 16 vCPUs (Intel Xeon).", "r²SCAN single point with band energies, 2 runs (18 atoms, 36 k-points): 13 s (bands at 105 k-points) and 38 s (bands at 196 k-points) on 16 vCPUs (Intel Xeon).", "r²SCAN single point with band energies (18 atoms, 36 k-points, bands at 5 k-points): 18 s on 4 vCPUs (Intel Xeon).", "Together these used 33 vCPU-minutes."]}}